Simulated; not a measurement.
{"formula": "C9H17B9FeO2", "space_group": "P-1", "property": "electric field gradients and quadrupole couplings", "method": {"name": "r²SCAN+rVV10", "program": "dft", "known_error": "In our tests on 74 crystals, 83 quadrupole couplings of various elements lay typically 10% from the measured ones, and within 25% four times in five, though small ones can be far off."}, "notes": ["The gradients are for atoms at rest. Vzz is the tensor's principal value of largest size. A coupling is the size of eQVzz/h, for the isotope's tabulated quadrupole moment Q (Stone, IAEA, INDC(NDS)-0833, 2021). A site's number counts its element's sites in the structure's order.", "Our tests had no ²H. Where water or a CH₃, NH₃ or NH₄ group turns, a measured coupling is an average, and can be far smaller.", "The remaining notes are on the crystal's structure and ground state.", "In a crystal of molecules, the gap in r²SCAN+rVV10 was typically 35 to 45% narrower than by G₀W₀ in our tests."], "caution": "Some of these results are doubtful; see the notes after them.", "values": {"sites": {"Fe": {"Vzz_1e21_V_per_m2": 9.59, "asymmetry": 0.34}, "H1": {"Vzz_1e21_V_per_m2": 2.84, "asymmetry": 0.02, "isotope": "2H", "quadrupole_coupling_size_MHz": 0.197, "highest_NQR_line_MHz": 0.148}, "H2": {"Vzz_1e21_V_per_m2": 2.88, "asymmetry": 0.04, "isotope": "2H", "quadrupole_coupling_size_MHz": 0.199, "highest_NQR_line_MHz": 0.151}, "H3": {"Vzz_1e21_V_per_m2": 2.83, "asymmetry": 0.05, "isotope": "2H", "quadrupole_coupling_size_MHz": 0.196, "highest_NQR_line_MHz": 0.15}, "H4": {"Vzz_1e21_V_per_m2": 2.06, "asymmetry": 0.01, "isotope": "2H", "quadrupole_coupling_size_MHz": 0.142, "highest_NQR_line_MHz": 0.107}, "H5": {"Vzz_1e21_V_per_m2": 2.02, "asymmetry": 0.02, "isotope": "2H", "quadrupole_coupling_size_MHz": 0.14, "highest_NQR_line_MHz": 0.106}, "H6": {"Vzz_1e21_V_per_m2": 2.92, "asymmetry": 0.06, "isotope": "2H", "quadrupole_coupling_size_MHz": 0.202, "highest_NQR_line_MHz": 0.154}, "H7": {"Vzz_1e21_V_per_m2": 2.86, "asymmetry": 0.04, "isotope": "2H", "quadrupole_coupling_size_MHz": 0.198, "highest_NQR_line_MHz": 0.15}, "H8": {"Vzz_1e21_V_per_m2": 2.0, "asymmetry": 0.01, "isotope": "2H", "quadrupole_coupling_size_MHz": 0.138, "highest_NQR_line_MHz": 0.104}, "H9": {"Vzz_1e21_V_per_m2": 1.14, "asymmetry": 0.74, "isotope": "2H", "quadrupole_coupling_size_MHz": 0.079, "highest_NQR_line_MHz": 0.073}, "H10": {"Vzz_1e21_V_per_m2": -1.11, "asymmetry": 0.56, "isotope": "2H", "quadrupole_coupling_size_MHz": 0.077, "highest_NQR_line_MHz": 0.068}, "H11": {"Vzz_1e21_V_per_m2": 2.91, "asymmetry": 0.05, "isotope": "2H", "quadrupole_coupling_size_MHz": 0.201, "highest_NQR_line_MHz": 0.153}, "H12": {"Vzz_1e21_V_per_m2": 2.02, "asymmetry": 0.03, "isotope": "2H", "quadrupole_coupling_size_MHz": 0.14, "highest_NQR_line_MHz": 0.106}, "H13": {"Vzz_1e21_V_per_m2": 2.03, "asymmetry": 0.02, "isotope": "2H", "quadrupole_coupling_size_MHz": 0.14, "highest_NQR_line_MHz": 0.106}, "H14": {"Vzz_1e21_V_per_m2": 1.99, "asymmetry": 0.04, "isotope": "2H", "quadrupole_coupling_size_MHz": 0.137, "highest_NQR_line_MHz": 0.104}, "H15": {"Vzz_1e21_V_per_m2": 2.03, "asymmetry": 0.05, "isotope": "2H", "quadrupole_coupling_size_MHz": 0.14, "highest_NQR_line_MHz": 0.107}, "H16": {"Vzz_1e21_V_per_m2": 2.04, "asymmetry": 0.01, "isotope": "2H", "quadrupole_coupling_size_MHz": 0.141, "highest_NQR_line_MHz": 0.106}, "H17": {"Vzz_1e21_V_per_m2": 2.92, "asymmetry": 0.03, "isotope": "2H", "quadrupole_coupling_size_MHz": 0.202, "highest_NQR_line_MHz": 0.153}, "B1": {"Vzz_1e21_V_per_m2": -0.86, "asymmetry": 0.24, "Vzz_axis": "towards a neighbouring H", "isotope": "11B", "quadrupole_coupling_size_MHz": 0.844, "highest_NQR_line_MHz": 0.426}, "B2": {"Vzz_1e21_V_per_m2": -0.89, "asymmetry": 0.22, "Vzz_axis": "towards a neighbouring H", "isotope": "11B", "quadrupole_coupling_size_MHz": 0.875, "highest_NQR_line_MHz": 0.441}, "B3": {"Vzz_1e21_V_per_m2": 1.02, "asymmetry": 0.55, "Vzz_axis": "at 50° to the line to its nearest atom, an H", "isotope": "11B", "quadrupole_coupling_size_MHz": 1.0, "highest_NQR_line_MHz": 0.527}, "B4": {"Vzz_1e21_V_per_m2": -1.1, "asymmetry": 0.47, "Vzz_axis": "towards a neighbouring H", "isotope": "11B", "quadrupole_coupling_size_MHz": 1.08, "highest_NQR_line_MHz": 0.559}, "B5": {"Vzz_1e21_V_per_m2": -1.45, "asymmetry": 0.46, "Vzz_axis": "at 13° to the line to its nearest atom, an H", "isotope": "11B", "quadrupole_coupling_size_MHz": 1.42, "highest_NQR_line_MHz": 0.735}, "B6": {"Vzz_1e21_V_per_m2": 1.38, "asymmetry": 0.69, "Vzz_axis": "at 86° to the line to its nearest atom, an H", "isotope": "11B", "quadrupole_coupling_size_MHz": 1.35, "highest_NQR_line_MHz": 0.728}, "B7": {"Vzz_1e21_V_per_m2": -1.32, "asymmetry": 0.52, "Vzz_axis": "at 13° to the line to its nearest atom, an H", "isotope": "11B", "quadrupole_coupling_size_MHz": 1.29, "highest_NQR_line_MHz": 0.674}, "B8": {"Vzz_1e21_V_per_m2": -1.31, "asymmetry": 0.61, "Vzz_axis": "towards a neighbouring H", "isotope": "11B", "quadrupole_coupling_size_MHz": 1.29, "highest_NQR_line_MHz": 0.682}, "B9": {"Vzz_1e21_V_per_m2": 1.25, "asymmetry": 0.91, "Vzz_axis": "at 82° to the line to its nearest atom, an H", "isotope": "11B", "quadrupole_coupling_size_MHz": 1.23, "highest_NQR_line_MHz": 0.694}, "C1": {"Vzz_1e21_V_per_m2": -6.57, "asymmetry": 0.09}, "C2": {"Vzz_1e21_V_per_m2": -6.52, "asymmetry": 0.08}, "C3": {"Vzz_1e21_V_per_m2": 2.98, "asymmetry": 0.31}, "C4": {"Vzz_1e21_V_per_m2": 3.61, "asymmetry": 0.26}, "C5": {"Vzz_1e21_V_per_m2": 3.26, "asymmetry": 0.33}, "C6": {"Vzz_1e21_V_per_m2": -2.14, "asymmetry": 0.25}, "C7": {"Vzz_1e21_V_per_m2": -2.02, "asymmetry": 0.51}, "C8": {"Vzz_1e21_V_per_m2": 2.85, "asymmetry": 0.38}, "C9": {"Vzz_1e21_V_per_m2": 3.4, "asymmetry": 0.23}, "O1": {"Vzz_1e21_V_per_m2": -1.52, "asymmetry": 0.97, "isotope": "17O", "quadrupole_coupling_size_MHz": 0.939, "highest_NQR_line_MHz": 0.25}, "O2": {"Vzz_1e21_V_per_m2": 1.44, "asymmetry": 0.07, "isotope": "17O", "quadrupole_coupling_size_MHz": 0.891, "highest_NQR_line_MHz": 0.267}}}, "structure": {"cell": {"a": 6.743, "b": 9.726, "c": 11.378, "alpha": 85.68, "beta": 77.86, "gamma": 73.46}, "sites": [["Fe", "2i", 0.1372, 0.1741, 0.2512], ["H", "2i", 0.0102, 0.4659, 0.1788], ["H", "2i", 0.1231, 0.6048, 0.5915], ["H", "2i", 0.0951, 0.8389, 0.1793], ["H", "2i", 0.1563, 0.3237, 0.6744], ["H", "2i", 0.1784, 0.3645, 0.9335], ["H", "2i", 0.1806, 0.6228, 0.3108], ["H", "2i", 0.2095, 0.2066, 0.4851], ["H", "2i", 0.2611, 0.0605, 0.8397], ["H", "2i", 0.3149, 0.0579, 0.1644], ["H", "2i", 0.3258, 0.8414, 0.4025], ["H", "2i", 0.4204, 0.3222, 0.1121], ["H", "2i", 0.3886, 0.5357, 0.7282], ["H", "2i", 0.3702, 0.5941, 0.0755], ["H", "2i", 0.4304, 0.6435, 0.4804], ["H", "2i", 0.4669, 0.0536, 0.5866], ["H", "2i", 0.4433, 0.8799, 0.0026], ["H", "2i", 0.462, 0.8406, 0.6986], ["B", "2i", 0.3199, 0.2849, 0.7076], ["B", "2i", 0.3309, 0.3095, 0.8609], ["B", "2i", 0.3467, 0.941, 0.2287], ["B", "2i", 0.3783, 0.1337, 0.8076], ["B", "2i", 0.4189, 0.6627, 0.1407], ["B", "2i", 0.4355, 0.7025, 0.3844], ["B", "2i", 0.4431, 0.4094, 0.7445], ["B", "2i", 0.4602, 0.8326, 0.1003], ["B", "2i", 0.4903, 0.8773, 0.3457], ["C", "2i", -0.0061, 0.189, 0.1365], ["C", "2i", 0.0115, 0.9272, 0.6564], ["C", "2i", 0.035, 0.3562, 0.3568], ["C", "2i", 0.106, 0.394, 0.2352], ["C", "2i", 0.2105, 0.2574, 0.3974], ["C", "2i", 0.2464, 0.8155, 0.2063], ["C", "2i", 0.2984, 0.6812, 0.2875], ["C", "2i", 0.3224, 0.3178, 0.1995], ["C", "2i", 0.3855, 0.2342, 0.3004], ["O", "2i", 0.1046, 0.7995, 0.936], ["O", "2i", 0.1138, 0.991, 0.5958]], "relaxed_in": "r²SCAN+rVV10", "starting_structure": "a measured one from the Crystallography Open Database"}, "ground_state": {"method": "r²SCAN+rVV10", "program": "dft", "energy_above_hull_meV_per_atom": 280, "magnetic_order": "none"}, "notes_on_the_results": {"notes": ["By Löwdin's projections, B5's p orbital along the axis of Vzz holds 0.97 electrons, and the two across it 0.65 each on average; B6's p orbital along the axis of Vzz holds 0.65 electrons, and the two across it 0.87 each on average; B7's p orbital along the axis of Vzz holds 0.97 electrons, and the two across it 0.68 each on average. These counts move charge from anions to cations, so they compare only between sites with like neighbours, and to about 0.03 electron. In our tests such counts followed large changes of a gradient, but not always those of about 10%.", "Where the asymmetry is near 1, Vzz's sign and axis say little.", "The remaining notes are on the crystal's structure and ground state.", "Its volume ends 8% smaller than in the measured structure from which it began. The calculation leaves out thermal and zero-point expansion."]}, "run_times": {"this_property": ["r²SCAN+rVV10 single point with electric field gradients (76 atoms, 72 k-points): 69 s on 16 vCPUs (Intel Xeon).", "r²SCAN+rVV10 single point (76 atoms, 72 k-points): 91 s on 16 vCPUs (Intel Xeon).", "Together these used 43 vCPU-minutes."]}}